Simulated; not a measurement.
{"formula": "ScPtAl4", "space_group": "Cmcm", "property": "plasma frequency and Fermi velocity", "method": {"name": "r²SCAN", "program": "The DFT code and BoltzTraP2 26.3.1", "known_error": "In our tests on 28 metals, its plasma frequencies missed the measured ones by 13% in the median and were mostly too high, most of all in the magnets Fe and FeSn, at 1.7 and 2.6 times the measured."}, "notes": ["BoltzTraP2 interpolated the bands from 1224 irreducible k-points. The sums over the Fermi surface are at 300 K, without spin–orbit coupling. The plasma frequency is Drude's, unscreened. All electrons are taken to have one mean free path λ, which isn't calculated. Correlations that make electrons heavier are left out."], "structure": {"cell": {"a": 4.078, "b": 15.115, "c": 6.766}, "sites": [["Sc", "4c", 0, 0.3779, 0.25], ["Pt", "4c", 0, 0.7274, 0.25], ["Al", "4a", 0, 0, 0], ["Al", "4c", 0, 0.5655, 0.25], ["Al", "8f", 0, 0.1802, 0.0508]], "relaxed_in": "r²SCAN", "starting_structure": "a calculated one from the Alexandria database"}, "values": {"plasma_frequency_eV": 4.05, "rms_fermi_velocity_1e5_m_per_s": 6.13, "resistivity_times_mean_free_path_1e-16_ohm_m2": 19.7, "lowest_plasma_frequency_eV": 2.48, "highest_plasma_frequency_eV": 5.04, "resistivity_times_mean_free_path_along_best_axis_1e-16_ohm_m2": 13.2, "resistivity_times_mean_free_path_along_worst_axis_1e-16_ohm_m2": 46.2}, "ground_state": {"method": "r²SCAN", "program": "dft", "energy_above_hull_meV_per_atom": 99, "magnetic_order": "none"}, "notes_on_the_results": {"notes": ["The plasma frequency is 5.04 eV along a, 4.20 along c and 2.48 along b, with a root mean square of 4.05. On their own k-mesh, these sums have 0.29 states per eV and atom at the Fermi level.", "The resistivity times λ is 13.2 × 10⁻¹⁶ Ω m² along a, 18.2 along c and 46.2 along b, with a harmonic mean of 19.7."]}, "run_times": {"this_property": ["r²SCAN single point with band energies, 7 runs (12 atoms, 240 k-points): from 7 s (bands at 80 k-points) to 21 s (bands at 1,224 k-points) on 16 vCPUs (AMD EPYC), summing to 88 s.", "BoltzTraP2, band interpolation and Boltzmann transport, 4 runs (12 atoms, 7 bands): from 6 s (80 irreducible k-points) to 11 s (1,224 irreducible k-points) on 4 vCPUs (AMD EPYC), summing to 29 s.", "Together these used 25 vCPU-minutes."]}}